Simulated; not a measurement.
{"formula": "MoTeSe", "space_group": "P-3m1", "property": "effective masses", "method": {"name": "r²SCAN+rVV10 without spin–orbit coupling or phonons, as the bare bands' conductivity masses, averaged over each edge's carriers at 300 K", "program": "The DFT code and BoltzTraP2 26.3.1", "known_error": "In our tests against HSE06 with spin–orbit coupling, r²SCAN's mean masses were 8% off for the electrons of 12 semiconductors and 13% off for the holes of nine, which were mostly too light."}, "notes": ["A carrier's mass is the harmonic mean over directions.", "The distance to the next band is the least at one k-point, among the states within 0.1 eV of the edge.", "Values are capped at 50 mₑ. A heavier mass is only rough, and the interpolation's noise can make it far too light.", "Coordinates of k are in the reciprocal axes of the conventional cell.", "The remaining notes are on the crystal's structure and ground state.", "Without spin–orbit coupling, a narrow gap in r²SCAN+rVV10 of a compound of Sb, Te, Hg or Tl can be too wide as well as too narrow."], "structure": {"cell": {"a": 3.422, "c": 13.659}, "sites": [["Mo", "2d", "1/3", "2/3", 0.2341], ["Te", "2d", "1/3", "2/3", 0.6303], ["Se", "2d", "1/3", "2/3", 0.8834]], "relaxed_in": "r²SCAN+rVV10", "starting_structure": "a calculated one from the Materials Project"}, "values": {"electron_mass_mₑ": 0.65, "electron_masses_by_direction_mₑ": {"in the ab plane": 0.63, "along c": 0.68}, "electron_density_of_states_mass_mₑ": 2.1, "effective_density_of_conduction_states_at_300_K_per_cm3": 7.6e+19, "conduction_bottom_at": "near k = (0.2, 0.19, 0)", "distance_to_the_next_conduction_band_eV": 0.47, "hole_mass_mₑ": 1.2, "hole_masses_by_direction_mₑ": {"in the ab plane": 0.81, "along c": "over 50"}, "hole_density_of_states_mass_mₑ": 1.8, "effective_density_of_valence_states_at_300_K_per_cm3": 5.9e+19, "valence_top_at": "Γ", "distance_to_the_next_valence_band_eV": 0.7}, "ground_state": {"method": "r²SCAN+rVV10", "program": "dft", "energy_above_hull_meV_per_atom": 29, "magnetic_order": "none"}, "notes_on_the_results": {"notes": ["Holes, whose edge lies at Γ: 0.81 mₑ in the ab plane and 460 along c, with a harmonic mean of 1.22. Their density-of-states mass, with all bands and valleys, is 1.77 mₑ. At the edge's own wavevector, the next band lies 1.12 eV lower. Among the states within 0.1 eV of the edge, that vertical distance falls to about 0.70 eV."]}, "run_times": {"this_property": ["r²SCAN+rVV10 single point with band energies, 2 runs (6 atoms, 225 k-points): 9 s (bands at 50 k-points) and 9 s (bands at 1 k-point) on 4 vCPUs (AMD EPYC).", "r²SCAN+rVV10 single point with band energies, 4 runs (6 atoms, 225 k-points): from 6 s (bands at 256 k-points) to 9 s (bands at 320 k-points) on 16 vCPUs (AMD EPYC), summing to 30 s.", "BoltzTraP2, band interpolation and Boltzmann transport (6 atoms, 3 bands, 514 irreducible k-points): 6 s on 4 vCPUs (AMD EPYC).", "Together these used 9.6 vCPU-minutes."]}}